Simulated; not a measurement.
{"material": "amorphous Hf₂Y₂O₇ on InP", "family": "amorphous insulators on silicon, germanium and other cubic channels", "design": {"channel": "InP", "host": "Hf", "guest": "Y", "share": 0.5, "nitrogen": 0}, "what": "one periodic stack of amorphous Hf₂Y₂O₇ and InP(001), with two interfaces", "formula": "Hf24In48Y24O96P40", "method": "A stack is periodic, with two abrupt interfaces on InP(001), and has no native oxide, interlayer, hydrogen or fixed charge. Both of the channel's faces end in In. The insulator has just enough extra anions to take the electrons of the faces' cut bonds. The insulator was melted and quenched between the faces by the learned potential PET-MAD, with every mass set to 25 u, under restraints that keep the channel whole, its back bonds free of anions, the anions apart and the film unpolarised. Then r²SCAN relaxed it for up to about eight steps at one k-point, with the channel's inner planes held, and lined up the two sides by the potentials at their atoms. The insulator's edges are medians over 6 cells of the glass alone, which PET-MAD quenched and r²SCAN relaxed. They are from PBE0 with 1/ε∞ of exact exchange, in one snapshot of PET-MAD's zero-point and 300 K vibrations. The channel's edges are HSE06's at r²SCAN's lattice, with the valence edge raised as spin–orbit coupling raises r²SCAN's. The code is our DFT code, but for the channel's lattice and spin–orbit shift and the glass's ε∞, which are VASP's.", "check_against_measurements": {"summary": "This method failed its check, against internal photoemission from one group on 12 channels and photoemission from seven groups on silicon. Between channels, a change in the insulator's conduction edge over the channel's valence edge was 0.68 eV off (root mean square), where 0.5 was allowed and predicting no change gives 0.70. A change of insulator was 0.69 eV off for electrons, against 0.64, and 0.87 for holes, against 0.92. Without silica, both were about twice as far off as predicting no change. Against internal photoemission, the conduction edges of insulators other than silica lay 0.5 eV too low on silicon, on average, and 0.5 eV too high on germanium. Barriers for holes were 0.7 eV too high on average, and Al₂O₃'s and HfO₂'s on silicon 0.9 to 2.3 eV too high. Nine of the alloy channels weren't compared, SiGe among them. The channel's gap, which the barrier for electrons subtracts, is unchecked, as are the density, the permittivity and the bonds.", "properties": {}}, "caveats": ["The potential feels no long-range field, and it sets where the ions near the interface end up, and so the interface's dipole. Melting eight pairs again in r²SCAN moved their mean barriers by up to 0.7 eV, and the standard errors leave that out.", "A stack has a gap if r²SCAN gives it over 0.3 eV at its one k-point. The others are averaged in, and the mean is unsound if they are the majority.", "By our own rule, a cell is partly crystallised if its cations' strongest Bragg peak is over half a perfect crystal's. Glassy ones have 0.15 to 0.4 of it, and some lie between.", "The hybrid's gaps of these glasses can miss those of real films by about 2 eV either way. Silica's is 9.9 eV against a measured 8.9 (Afanas'ev and Stesmans, 2000)."], "this_stack": {"electron_barrier_ev": 2.626, "hole_barrier_ev": 2.229, "r2scan_gap_at_one_k_point_ev": 1.624}, "mean_of_all_stacks": {"electron_barrier_ev": 2.709, "hole_barrier_ev": 2.146, "percent_with_a_gap": 100.0}, "partly_crystallised": false, "strongest_bragg_peak_of_the_cations": 0.336, "mean_atom_of_the_channel_faces": {"bonds_to_insulator_anions": 2.312, "bonds_to_insulator_cations": 0.0, "bonds_along_the_face": 0.0, "share_with_under_four_bonds": 0.062}, "largest_force_left_ev_angstrom": 0.026, "quench_ps": 13.8, "structure_from_learned_potential": {"lattice_angstrom": [[11.81, 0.0, 0.0], [0.0, 11.81, 0.0], [0.0, 0.0, 31.566]], "sites_fractional": [["In", 0.0221, 0.997, 0.4682], ["In", 0.2473, 0.2418, 0.4839], ["In", 0.0072, 0.5212, 0.4611], ["In", 0.2535, 0.7352, 0.4777], ["In", 0.5299, 0.002, 0.466], ["In", 0.7503, 0.2182, 0.4702], ["In", 0.4954, 0.4791, 0.4661], ["In", 0.8038, 0.7562, 0.4711], ["P", 0.1266, 0.3639, 0.4259], ["P", 0.3771, 0.1247, 0.4275], ["P", 0.1423, 0.8676, 0.4225], ["P", 0.3833, 0.6277, 0.4231], ["P", 0.6297, 0.3569, 0.4237], ["P", 0.8859, 0.1149, 0.4214], ["P", 0.6425, 0.8628, 0.4214], ["P", 0.876, 0.6274, 0.4135], ["In", 0.0016, 0.2504, 0.3754], ["In", 0.2565, 0.0032, 0.3759], ["In", 0.0096, 0.7588, 0.3724], ["In", 0.2498, 0.4986, 0.3775], ["In", 0.495, 0.2447, 0.3753], ["In", 0.7515, 0.9987, 0.3744], ["In", 0.5041, 0.7529, 0.3748], ["In", 0.7428, 0.4923, 0.3739], ["P", 0.125, 0.125, 0.3274], ["P", 0.375, 0.375, 0.3274], ["P", 0.125, 0.625, 0.3274], ["P", 0.375, 0.875, 0.3274], ["P", 0.625, 0.125, 0.3274], ["P", 0.875, 0.375, 0.3274], ["P", 0.625, 0.625, 0.3274], ["P", 0.875, 0.875, 0.3274], ["In", 0.0, 0.0, 0.2806], ["In", 0.25, 0.25, 0.2806], ["In", 0.0, 0.5, 0.2806], ["In", 0.25, 0.75, 0.2806], ["In", 0.5, 0.0, 0.2806], ["In", 0.75, 0.25, 0.2806], ["In", 0.5, 0.5, 0.2806], ["In", 0.75, 0.75, 0.2806], ["P", 0.125, 0.375, 0.2338], ["P", 0.375, 0.125, 0.2338], ["P", 0.125, 0.875, 0.2338], ["P", 0.375, 0.625, 0.2338], ["P", 0.625, 0.375, 0.2338], ["P", 0.875, 0.125, 0.2338], ["P", 0.625, 0.875, 0.2338], ["P", 0.875, 0.625, 0.2338], ["In", 0.0, 0.25, 0.1871], ["In", 0.25, 0.0, 0.1871], ["In", 0.0, 0.75, 0.1871], ["In", 0.25, 0.5, 0.1871], ["In", 0.5, 0.25, 0.1871], ["In", 0.75, 0.0, 0.1871], ["In", 0.5, 0.75, 0.1871], ["In", 0.75, 0.5, 0.1871], ["P", 0.125, 0.125, 0.1403], ["P", 0.375, 0.375, 0.1403], ["P", 0.125, 0.625, 0.1403], ["P", 0.375, 0.875, 0.1403], ["P", 0.625, 0.125, 0.1403], ["P", 0.875, 0.375, 0.1403], ["P", 0.625, 0.625, 0.1403], ["P", 0.875, 0.875, 0.1403], ["In", 0.9896, 0.0084, 0.0954], ["In", 0.2407, 0.2648, 0.094], ["In", 0.9937, 0.5083, 0.091], ["In", 0.2449, 0.7519, 0.0944], ["In", 0.5007, 0.0012, 0.0952], ["In", 0.7526, 0.2522, 0.0913], ["In", 0.4932, 0.507, 0.0921], ["In", 0.7485, 0.7493, 0.0913], ["P", 0.1259, 0.3907, 0.0429], ["P", 0.3742, 0.138, 0.0525], ["P", 0.1197, 0.8874, 0.0525], ["P", 0.3635, 0.6306, 0.0438], ["P", 0.6281, 0.392, 0.0443], ["P", 0.8773, 0.1251, 0.0432], ["P", 0.6213, 0.8794, 0.0448], ["P", 0.8804, 0.6427, 0.0402], ["In", 0.0124, 0.2554, 0.997], ["In", 0.2364, 0.0226, 0.0102], ["In", 0.0094, 0.7953, 0.9934], ["In", 0.2145, 0.5429, 0.993], ["In", 0.5293, 0.2286, 0.0114], ["In", 0.7388, 0.0119, 0.9973], ["In", 0.4508, 0.7992, 0.0063], ["In", 0.7763, 0.4954, 0.9957], ["Hf", 0.5697, 0.7209, 0.9039], ["O", 0.6694, 0.0148, 0.6004], ["O", 0.4955, 0.566, 0.8891], ["O", 0.7027, 0.6956, 0.9381], ["O", 0.4298, 0.8916, 0.505], ["Y", 0.315, 0.1148, 0.8364], ["O", 0.4006, 0.4256, 0.7219], ["O", 0.1495, 0.5979, 0.5722], ["O", 0.1753, 0.2822, 0.708], ["O", 0.3563, 0.4008, 0.4952], ["O", 0.0224, 0.6785, 0.7157], ["Hf", 0.3648, 0.6295, 0.8489], ["Hf", 0.076, 0.2161, 0.6611], ["O", 0.9344, 0.7414, 0.9346], ["O", 0.1707, 0.8295, 0.5273], ["O", 0.3374, 0.9542, 0.5956], ["O", 0.9462, 0.4779, 0.6625], ["O", 0.1896, 0.5025, 0.9303], ["Y", 0.2876, 0.2632, 0.5899], ["O", 0.9387, 0.4414, 0.5782], ["Y", 0.8224, 0.3063, 0.9198], ["O", 0.2444, 0.7076, 0.73], ["O", 0.0956, 0.8367, 0.7794], ["O", 0.8169, 0.3195, 0.8502], ["O", 0.8139, 0.7912, 0.8647], ["O", 0.7339, 0.5401, 0.5981], ["O", 0.0195, 0.6838, 0.6275], ["Y", 0.1399, 0.3748, 0.884], ["O", 0.8276, 0.9223, 0.6882], ["O", 0.8708, 0.1112, 0.5608], ["Hf", 0.0653, 0.5049, 0.6173], ["Y", 0.7777, 0.9551, 0.5427], ["O", 0.9356, 0.2484, 0.624], ["O", 0.5488, 0.8177, 0.7636], ["Y", 0.626, 0.626, 0.6471], ["O", 0.0824, 0.8793, 0.6641], ["O", 0.1151, 0.1095, 0.5061], ["O", 0.1432, 0.1359, 0.9756], ["O", 0.0356, 0.8298, 0.8648], ["O", 0.3588, 0.9054, 0.837], ["O", 0.9535, 0.0584, 0.8764], ["Hf", 0.3638, 0.4281, 0.7864], ["O", 0.3297, 0.4591, 0.5916], ["O", 0.1997, 0.681, 0.8266], ["O", 0.9711, 0.4226, 0.7509], ["Y", 0.5124, 0.9266, 0.6239], ["Hf", 0.2534, 0.9727, 0.6532], ["O", 0.0511, 0.1731, 0.7751], ["Hf", 0.3285, 0.4424, 0.6632], ["O", 0.197, 0.4865, 0.7689], ["O", 0.1594, 0.3438, 0.5389], ["O", 0.8933, 0.8511, 0.5902], ["Hf", 0.0957, 0.0954, 0.915], ["O", 0.7174, 0.461, 0.6776], ["Hf", 0.2502, 0.4954, 0.5315], ["O", 0.0096, 0.2573, 0.9259], ["O", 0.5236, 0.733, 0.8399], ["Hf", 0.1244, 0.6442, 0.7707], ["O", 0.7663, 0.1679, 0.6746], ["O", 0.7281, 0.5718, 0.8501], ["Y", 0.868, 0.5631, 0.7189], ["O", 0.4516, 0.7585, 0.9438], ["Hf", 0.9007, 0.905, 0.9049], ["O", 0.1493, 0.3571, 0.6292], ["Y", 0.342, 0.6623, 0.6022], ["O", 0.8481, 0.3349, 0.5061], ["O", 0.2094, 0.9738, 0.8936], ["Y", 0.913, 0.1748, 0.8206], ["O", 0.9661, 0.6331, 0.7952], ["O", 0.2837, 0.7576, 0.8891], ["O", 0.9966, 0.1019, 0.6993], ["O", 0.9192, 0.9871, 0.7723], ["O", 0.6055, 0.1128, 0.9751], ["Hf", 0.614, 0.1192, 0.7731], ["O", 0.749, 0.4927, 0.768], ["Y", 0.3628, 0.1821, 0.7145], ["Hf", 0.1855, 0.8609, 0.8375], ["O", 0.7859, 0.7125, 0.6735], ["O", 0.6096, 0.56, 0.5074], ["O", 0.2965, 0.269, 0.7866], ["Y", 0.2816, 0.9847, 0.5325], ["Y", 0.6086, 0.4112, 0.7318], ["O", 0.3734, 0.2825, 0.6525], ["Hf", 0.519, 0.9063, 0.8198], ["O", 0.4556, 0.0572, 0.7867], ["O", 0.1973, 0.2019, 0.8812], ["Y", 0.775, 0.498, 0.5327], ["O", 0.5396, 0.2338, 0.7364], ["Hf", 0.7736, 0.1513, 0.6123], ["O", 0.18, 0.1206, 0.6267], ["Hf", 0.1071, 0.3351, 0.765], ["Y", 0.4298, 0.7079, 0.72], ["Y", 0.8914, 0.4678, 0.8169], ["O", 0.4212, 0.0726, 0.8939], ["O", 0.2993, 0.7964, 0.6542], ["O", 0.9049, 0.6206, 0.5119], ["O", 0.5345, 0.4181, 0.8035], ["Y", 0.9119, 0.81, 0.8034], ["O", 0.3556, 0.642, 0.5308], ["O", 0.4367, 0.5767, 0.6556], ["Hf", 0.692, 0.8333, 0.717], ["O", 0.1409, 0.6937, 0.974], ["Hf", 0.1498, 0.7218, 0.6768], ["O", 0.7605, 0.4818, 0.9283], ["O", 0.1521, 0.5881, 0.4889], ["O", 0.565, 0.8046, 0.6753], ["O", 0.6385, 0.0354, 0.8314], ["Hf", 0.8358, 0.0765, 0.7197], ["O", 0.4079, 0.6084, 0.7873], ["O", 0.041, 0.3459, 0.8269], ["O", 0.7216, 0.2988, 0.5945], ["O", 0.6698, 0.0768, 0.4981], ["O", 0.4078, 0.0278, 0.6705], ["O", 0.9703, 0.5458, 0.8829], ["O", 0.1782, 0.0178, 0.8088], ["Hf", 0.3693, 0.9082, 0.9107], ["O", 0.5841, 0.6069, 0.7227], ["O", 0.6412, 0.2652, 0.903], ["O", 0.5423, 0.8934, 0.8899], ["Y", 0.6051, 0.0813, 0.9024], ["O", 0.7789, 0.1786, 0.77], ["O", 0.2033, 0.5662, 0.6566], ["O", 0.6723, 0.9996, 0.7356], ["O", 0.0133, 0.949, 0.9499], ["Hf", 0.917, 0.814, 0.6488], ["Hf", 0.8249, 0.6345, 0.8994], ["O", 0.7694, 0.7466, 0.7631], ["O", 0.2206, 0.0382, 0.7136], ["O", 0.333, 0.1626, 0.536], ["Hf", 0.8139, 0.4119, 0.6283], ["Y", 0.0197, 0.7399, 0.55], ["O", 0.9194, 0.8751, 0.5004], ["Y", 0.6147, 0.4251, 0.8682], ["O", 0.3509, 0.9295, 0.9751], ["O", 0.6982, 0.7973, 0.5217], ["Y", 0.1064, 0.6688, 0.9061], ["Y", 0.6294, 0.6371, 0.7908], ["O", 0.5129, 0.7431, 0.593], ["O", 0.8586, 0.3421, 0.9876], ["Y", 0.9791, 0.2626, 0.5486], ["Hf", 0.0898, 0.0142, 0.7545], ["O", 0.7656, 0.9842, 0.9326], ["Y", 0.5294, 0.7291, 0.5241], ["O", 0.3064, 0.4687, 0.8471]]}, "structure_after_r2scan": {"lattice_angstrom": [[11.81, 0.0, 0.0], [0.0, 11.81, 0.0], [0.0, 0.0, 31.566]], "sites_fractional": [["In", 0.0182, 0.9911, 0.4676], ["In", 0.2418, 0.2387, 0.4835], ["In", 0.003, 0.5216, 0.4614], ["In", 0.2518, 0.7354, 0.4781], ["In", 0.5235, 0.9973, 0.4656], ["In", 0.7451, 0.2143, 0.4712], ["In", 0.4909, 0.4765, 0.4657], ["In", 0.7975, 0.7553, 0.4706], ["P", 0.1224, 0.363, 0.4261], ["P", 0.3745, 0.1239, 0.4273], ["P", 0.1406, 0.8643, 0.4219], ["P", 0.3807, 0.6268, 0.4231], ["P", 0.6275, 0.3545, 0.4237], ["P", 0.883, 0.1137, 0.4219], ["P", 0.6395, 0.8622, 0.4208], ["P", 0.873, 0.627, 0.4133], ["In", 0.9996, 0.2487, 0.3757], ["In", 0.2549, 0.0018, 0.3761], ["In", 0.0077, 0.757, 0.3726], ["In", 0.2474, 0.4969, 0.3783], ["In", 0.4934, 0.2428, 0.3754], ["In", 0.7501, 0.998, 0.3746], ["In", 0.502, 0.7506, 0.3748], ["In", 0.7407, 0.4902, 0.3743], ["P", 0.125, 0.125, 0.3274], ["P", 0.375, 0.375, 0.3274], ["P", 0.125, 0.625, 0.3274], ["P", 0.375, 0.875, 0.3274], ["P", 0.625, 0.125, 0.3274], ["P", 0.875, 0.375, 0.3274], ["P", 0.625, 0.625, 0.3274], ["P", 0.875, 0.875, 0.3274], ["In", 0.0, 0.0, 0.2806], ["In", 0.25, 0.25, 0.2806], ["In", 0.0, 0.5, 0.2806], ["In", 0.25, 0.75, 0.2806], ["In", 0.5, 0.0, 0.2806], ["In", 0.75, 0.25, 0.2806], ["In", 0.5, 0.5, 0.2806], ["In", 0.75, 0.75, 0.2806], ["P", 0.125, 0.375, 0.2338], ["P", 0.375, 0.125, 0.2338], ["P", 0.125, 0.875, 0.2338], ["P", 0.375, 0.625, 0.2338], ["P", 0.625, 0.375, 0.2338], ["P", 0.875, 0.125, 0.2338], ["P", 0.625, 0.875, 0.2338], ["P", 0.875, 0.625, 0.2338], ["In", 0.0, 0.25, 0.1871], ["In", 0.25, 0.0, 0.1871], ["In", 0.0, 0.75, 0.1871], ["In", 0.25, 0.5, 0.1871], ["In", 0.5, 0.25, 0.1871], ["In", 0.75, 0.0, 0.1871], ["In", 0.5, 0.75, 0.1871], ["In", 0.75, 0.5, 0.1871], ["P", 0.125, 0.125, 0.1403], ["P", 0.375, 0.375, 0.1403], ["P", 0.125, 0.625, 0.1403], ["P", 0.375, 0.875, 0.1403], ["P", 0.625, 0.125, 0.1403], ["P", 0.875, 0.375, 0.1403], ["P", 0.625, 0.625, 0.1403], ["P", 0.875, 0.875, 0.1403], ["In", 0.9909, 0.0068, 0.0951], ["In", 0.2414, 0.2633, 0.0943], ["In", 0.994, 0.5076, 0.0906], ["In", 0.2461, 0.7501, 0.0944], ["In", 0.5014, 0.0003, 0.095], ["In", 0.753, 0.2511, 0.0909], ["In", 0.4941, 0.5057, 0.0925], ["In", 0.7489, 0.7482, 0.0915], ["P", 0.1263, 0.3876, 0.0428], ["P", 0.3738, 0.1361, 0.0521], ["P", 0.12, 0.8839, 0.0522], ["P", 0.3636, 0.627, 0.0437], ["P", 0.627, 0.3901, 0.0439], ["P", 0.877, 0.1229, 0.0425], ["P", 0.6199, 0.8767, 0.0445], ["P", 0.8787, 0.6407, 0.0396], ["In", 0.0119, 0.2529, 0.9966], ["In", 0.2359, 0.0199, 0.0102], ["In", 0.0076, 0.7905, 0.9937], ["In", 0.2142, 0.5399, 0.9927], ["In", 0.5274, 0.2273, 0.0105], ["In", 0.737, 0.0085, 0.9971], ["In", 0.4487, 0.7959, 0.0063], ["In", 0.773, 0.4924, 0.995], ["Hf", 0.5658, 0.7138, 0.9047], ["O", 0.6607, 0.0094, 0.6004], ["O", 0.4936, 0.5594, 0.8888], ["O", 0.6983, 0.6854, 0.939], ["O", 0.42, 0.8852, 0.5031], ["Y", 0.3103, 0.1086, 0.8361], ["O", 0.396, 0.4193, 0.7223], ["O", 0.1391, 0.5918, 0.5707], ["O", 0.1681, 0.2832, 0.7066], ["O", 0.3505, 0.3988, 0.4939], ["O", 0.017, 0.6737, 0.7155], ["Hf", 0.3616, 0.6245, 0.849], ["Hf", 0.0675, 0.2124, 0.6613], ["O", 0.9316, 0.7351, 0.9345], ["O", 0.1639, 0.8266, 0.5272], ["O", 0.3299, 0.9539, 0.5955], ["O", 0.9373, 0.4777, 0.6621], ["O", 0.1852, 0.4973, 0.9302], ["Y", 0.2796, 0.2601, 0.5899], ["O", 0.9285, 0.4377, 0.5784], ["Y", 0.8168, 0.2967, 0.9207], ["O", 0.2396, 0.7, 0.7289], ["O", 0.091, 0.8303, 0.7788], ["O", 0.8136, 0.3145, 0.8513], ["O", 0.809, 0.7848, 0.8653], ["O", 0.7252, 0.5356, 0.5987], ["O", 0.0147, 0.682, 0.627], ["Y", 0.1337, 0.3677, 0.8847], ["O", 0.8224, 0.9161, 0.6893], ["O", 0.8621, 0.1102, 0.5614], ["Hf", 0.0564, 0.5019, 0.6171], ["Y", 0.7716, 0.952, 0.5434], ["O", 0.9235, 0.2451, 0.6256], ["O", 0.5459, 0.81, 0.7646], ["Y", 0.6188, 0.6198, 0.6483], ["O", 0.0755, 0.8758, 0.6653], ["O", 0.1173, 0.099, 0.5044], ["O", 0.1427, 0.1318, 0.9747], ["O", 0.0312, 0.8231, 0.8645], ["O", 0.3537, 0.8981, 0.8368], ["O", 0.9502, 0.0513, 0.876], ["Hf", 0.3591, 0.4225, 0.7869], ["O", 0.3205, 0.4546, 0.5912], ["O", 0.1983, 0.6774, 0.8253], ["O", 0.9664, 0.4169, 0.7508], ["Y", 0.5034, 0.9208, 0.6247], ["Hf", 0.2455, 0.9697, 0.6529], ["O", 0.0467, 0.1681, 0.7747], ["Hf", 0.3215, 0.4382, 0.6646], ["O", 0.1934, 0.4815, 0.7687], ["O", 0.1521, 0.3398, 0.5368], ["O", 0.8862, 0.8491, 0.591], ["Hf", 0.0922, 0.0888, 0.9151], ["O", 0.7103, 0.4561, 0.6784], ["Hf", 0.2436, 0.492, 0.5306], ["O", 0.0052, 0.2505, 0.9254], ["O", 0.5195, 0.7269, 0.8405], ["Hf", 0.1201, 0.639, 0.7703], ["O", 0.7573, 0.1593, 0.6757], ["O", 0.727, 0.566, 0.8498], ["Y", 0.8615, 0.5596, 0.7199], ["O", 0.4467, 0.7504, 0.9442], ["Hf", 0.8979, 0.8987, 0.9048], ["O", 0.1341, 0.3499, 0.6263], ["Y", 0.3351, 0.6553, 0.6025], ["O", 0.8394, 0.3322, 0.5073], ["O", 0.2057, 0.9677, 0.8935], ["Y", 0.9104, 0.1701, 0.821], ["O", 0.9621, 0.6267, 0.7947], ["O", 0.2793, 0.7509, 0.8892], ["O", 0.9892, 0.0974, 0.6994], ["O", 0.9149, 0.9815, 0.7729], ["O", 0.6058, 0.1113, 0.9748], ["Hf", 0.6091, 0.1124, 0.7737], ["O", 0.7443, 0.4858, 0.7686], ["Y", 0.3575, 0.1784, 0.7146], ["Hf", 0.1807, 0.8553, 0.8372], ["O", 0.7797, 0.7072, 0.6737], ["O", 0.6048, 0.5583, 0.5067], ["O", 0.2921, 0.2628, 0.7857], ["Y", 0.2739, 0.9832, 0.5322], ["Y", 0.6046, 0.4034, 0.7329], ["O", 0.3647, 0.2792, 0.6524], ["Hf", 0.5145, 0.9005, 0.8206], ["O", 0.4516, 0.0485, 0.787], ["O", 0.1919, 0.1954, 0.8804], ["Y", 0.7698, 0.4973, 0.5333], ["O", 0.5342, 0.2265, 0.7368], ["Hf", 0.7634, 0.1469, 0.6133], ["O", 0.1697, 0.1166, 0.6266], ["Hf", 0.1025, 0.3306, 0.7652], ["Y", 0.4256, 0.7019, 0.7214], ["Y", 0.8876, 0.4624, 0.8173], ["O", 0.4172, 0.0656, 0.893], ["O", 0.2907, 0.7929, 0.6527], ["O", 0.9009, 0.6183, 0.512], ["O", 0.5301, 0.4123, 0.8039], ["Y", 0.9077, 0.8036, 0.8035], ["O", 0.3499, 0.6375, 0.5311], ["O", 0.4298, 0.5711, 0.6561], ["Hf", 0.6866, 0.8263, 0.7177], ["O", 0.1391, 0.6896, 0.9739], ["Hf", 0.1438, 0.7178, 0.6765], ["O", 0.7567, 0.4734, 0.9273], ["O", 0.1509, 0.5859, 0.4868], ["O", 0.5585, 0.7988, 0.6762], ["O", 0.6335, 0.0297, 0.832], ["Hf", 0.8298, 0.0703, 0.7206], ["O", 0.4052, 0.6025, 0.7873], ["O", 0.0371, 0.3409, 0.8269], ["O", 0.7087, 0.2936, 0.5967], ["O", 0.6638, 0.0717, 0.4977], ["O", 0.4002, 0.0232, 0.6706], ["O", 0.9672, 0.5408, 0.8827], ["O", 0.1735, 0.0117, 0.8083], ["Hf", 0.3643, 0.9014, 0.9107], ["O", 0.5798, 0.6001, 0.723], ["O", 0.6356, 0.258, 0.9024], ["O", 0.5377, 0.8863, 0.8904], ["Y", 0.6001, 0.0741, 0.9029], ["O", 0.7739, 0.1728, 0.7708], ["O", 0.1959, 0.5604, 0.6556], ["O", 0.6667, 0.9925, 0.7365], ["O", 0.0098, 0.9432, 0.9501], ["Hf", 0.9105, 0.8094, 0.6495], ["Hf", 0.8218, 0.6272, 0.8996], ["O", 0.7661, 0.7382, 0.763], ["O", 0.2139, 0.0362, 0.7134], ["O", 0.3269, 0.1612, 0.5358], ["Hf", 0.805, 0.4074, 0.629], ["Y", 0.0131, 0.7386, 0.5502], ["O", 0.913, 0.8729, 0.5004], ["Y", 0.6141, 0.4185, 0.8687], ["O", 0.3498, 0.926, 0.9747], ["O", 0.6909, 0.7951, 0.5211], ["Y", 0.1031, 0.6625, 0.9066], ["Y", 0.6247, 0.6299, 0.7914], ["O", 0.5047, 0.7386, 0.5934], ["O", 0.8601, 0.3422, 0.9867], ["Y", 0.9699, 0.263, 0.5508], ["Hf", 0.0842, 0.0081, 0.7543], ["O", 0.7627, 0.9788, 0.9324], ["Y", 0.5232, 0.725, 0.5247], ["O", 0.3015, 0.4646, 0.847]]}, "definitions": "The barrier for holes is the channel's valence edge less the insulator's, and that for electrons is the insulator's conduction edge less the channel's. By our own rule, the glass's valence edge passes over one filled level for every 20 anions, which in oxides usually puts it 0.2 to 0.7 eV under the highest, and with nitrogen can put it further. Its conduction edge passes over up to as many empty levels that are spread over fewer than ten atoms.", "run_times": ["r²SCAN and HSE06 on the channel's crystal in our DFT code (8 atoms): 28 s on 16 vCPUs (AMD EPYC).", "melt, quench and vibrations of the glass with PET-MAD, 6 runs (99 atoms): 831 to 927 s each on 4 vCPUs (Intel Xeon).", "r²SCAN relaxation of the glass in our DFT code, 6 runs (99 atoms): 112 to 301 s each on 16 vCPUs (AMD EPYC, Intel Xeon).", "levels of the glass in our DFT code, once with HSE06 and twice with dielectric-dependent PBE0, 6 runs (99 atoms): 342 to 863 s each on 16 vCPUs (AMD EPYC, Intel Xeon).", "melt and quench of the insulator on the channel with PET-MAD, 10 runs (232 atoms): 573 to 1,317 s each on 16 vCPUs (AMD EPYC, Intel Xeon).", "r²SCAN relaxation of the stack in our DFT code, 10 runs (232 atoms): 196 to 885 s each on 16 vCPUs (AMD EPYC, Intel Xeon)."]}